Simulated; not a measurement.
{"formula": "LiNp4O12", "space_group": "P-1", "property": "effective masses", "method": {"name": "r²SCAN without spin–orbit coupling or phonons, as the bare bands' conductivity masses, averaged over each edge's carriers at 300 K", "program": "The DFT code and BoltzTraP2 26.3.1"}, "notes": ["A carrier's mass is the harmonic mean over directions.", "The distance to the next band is the least at one k-point, among the states within 0.1 eV of the edge.", "A density-of-states mass is that of one band with both spins which would hold as many carriers.", "The moments are held in their order, which a real crystal may have lost at 300 K. Another order, even of nearly the same energy, can halve or double a heavy mass.", "Values are capped at 50 mₑ. A heavier mass is only rough, and the interpolation's noise can make it far too light.", "In reality an actinide's 5f bands are much changed by spin–orbit coupling and by correlation, which are left out, so the figures for any edge that is made of them are only a rough guide.", "Coordinates of k are in the reciprocal axes of the conventional cell.", "The remaining notes are on the crystal's structure and ground state.", "A partly filled 5f shell has several states in r²SCAN, and a calculation can end in one that is up to 0.1 eV per atom above the lowest, with another gap and another ranking of the magnetic orders. An order of the 5f electrons can distort a crystal far more here than it really does: in our tests it strained a cubic one by 3.5%.", "The ground state's moments on neptunium are the spins alone, without the orbital moments that spin–orbit coupling brings. The real moments on neptunium, and their order, may be quite different, or they may vanish.", "r²SCAN puts the filled 5f levels of neptunium too high and the empty ones too low, so the real gap may be much wider than r²SCAN's, as it was by 1.5 to 2 eV in our tests of three dioxides.", "With spin–orbit coupling a gap in r²SCAN is usually too narrow, so it needn't be nearer the real one than the gap without.", "r²SCAN can choose the wrong magnetic order, or give one to a crystal that really has none."], "caution": "Some of these results are doubtful; see the notes after them.", "values": {"electron_mass_mₑ": 2.9, "electron_masses_by_direction_mₑ": {"along [011]": 1.6, "at 2° from [101]": 3.0, "at 2° from [110]": 23}, "electron_density_of_states_mass_mₑ": 2.9, "effective_density_of_conduction_states_at_300_K_per_cm3": 1.2e+20, "conduction_bottom_at": "Γ", "distance_to_the_next_conduction_band_of_its_spin_eV": 0.02, "distance_to_the_conduction_bottom_of_the_other_spin_eV": 0.1, "hole_mass_mₑ": 29, "hole_masses_by_direction_mₑ": {"at 5° from [101]": 20, "at 5° from [110]": 20, "at 2° from [011]": "over 50"}, "hole_density_of_states_mass_mₑ": 12, "effective_density_of_valence_states_at_300_K_per_cm3": 1.1e+21, "valence_top_at": "zone-boundary point k = (0.5, 0, 0)", "distance_to_the_next_valence_band_of_its_spin_eV": 0.15, "distance_to_the_valence_top_of_the_other_spin_eV": 0.62}, "structure": {"cell": {"a": 6.789, "b": 7.01, "c": 7.064, "alpha": 109.94, "beta": 109.44, "gamma": 107.98}, "sites": [["Li", "1a", 0, 0, 0], ["Np", "1b", 0, 0, 0.5], ["Np", "1c", 0, 0.5, 0], ["Np", "1d", 0.5, 0, 0], ["Np", "1h", 0.5, 0.5, 0.5], ["O", "2i", 0.0905, 0.8142, 0.3211], ["O", "2i", 0.1795, 0.3805, 0.1912], ["O", "2i", 0.2012, 0.9948, 0.8305], ["O", "2i", 0.2775, 0.6819, 0.0115], ["O", "2i", 0.3204, 0.3205, 0.584], ["O", "2i", 0.4807, 0.8018, 0.7124]], "relaxed_in": "r²SCAN", "starting_structure": "a calculated one from the Alexandria database"}, "ground_state": {"method": "r²SCAN", "program": "dft", "energy_above_hull_meV_per_atom": 29, "magnetic_order": "ferrimagnetic"}, "notes_on_the_results": {"notes": ["Spin–orbit coupling, which is left out, takes much of r²SCAN's gap, so the real masses may be far from these, and even several times lighter.", "Holes, whose edge lies at the zone-boundary point k = (0.5, 0, 0): 19.7 mₑ at 5° from [101], 19.9 at 5° from [110] and 240 at 2° from [011], with a harmonic mean of 28.6. Their density-of-states mass, that of one band with both spins which would hold as many carriers as all their valleys do, is 12.1 mₑ. At the edge's own wavevector, the next band of its spin lies 0.23 eV lower. Among the states within 0.1 eV of the edge, that vertical distance falls to about 0.15 eV. The other spin's edge lies about 0.62 eV lower.", "HSE06 puts the valence top at zone-boundary point k = (0.5, 0.5, −0.5), so the holes' masses may differ from these.", "The gap of these bands, 0.82 eV, is well under HSE06's, 2.75, so their edges may be other states than the real ones, or have other shapes.", "The remaining notes are on the crystal's structure and ground state.", "The crystal's relaxation began in space group Immm with 17 atoms in the primitive cell, and didn't keep that symmetry.", "Against the structure on which the magnetic orders were first compared, the lowest one's relaxation strains the crystal by up to 2.4% and shifts atoms by up to 0.23 Å."], "on_the_method": {"known_error": "We have no test on magnets or on bands as narrow as its holes', whose masses depend strongly on the functional, and whose real carriers often hop as small polarons."}}, "run_times": {"this_property": ["r²SCAN single point with band energies, 5 runs (17 atoms, 180 k-points, spin-polarised): from 84 s (bands at 32 k-points) to 5.5 min (bands at 320 k-points) on 16 vCPUs, summing to 15 min.", "BoltzTraP2, band interpolation and Boltzmann transport (17 atoms, 11 bands, 409 irreducible k-points): 11 s on 4 vCPUs (AMD EPYC).", "Together these used 4.0 vCPU-hours."]}}